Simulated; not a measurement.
{"property": "adsorption energy", "adsorbate": "tBuNHNH2", "adsorbate_name": "tert-butylhydrazine", "adsorbate_formula": "C4H12N2", "surface": "bare Cu(111)", "series": ["Adsorption of the hydrazines on bare Cu(111), changing the alkyl groups", "Adsorption of tBuNHNH2 on the metals, nitrides and oxides that meet in selective deposition, changing the surface"], "definition": "The energy of the slab with one adsorbate, less those of the relaxed clean slab and the free adsorbate, so that a negative one means binding. It has no zero-point, thermal or spin–orbit term.", "method": "Plane-wave PAW DFT, with a dipole correction and Gaussian smearing of 0.2 eV, extrapolated to none. r²SCAN+rVV10 relaxed the slabs at a cutoff of 570 eV with a shifted 2×2 mesh, and their energies are single points with a shifted 4×4 mesh. rev-vdW-DF2 and vdW-DF2 each relaxed the lowest structure and its references again, with no search of its own (so a looser form may be lower in it) and with the slab scaled to its own lattice, at 510 eV (570 for vdW-DF2). The free adsorbate is in a box, at Γ with 0.01 eV of smearing, relaxed from a conformer that the learned potential OrbMol chose. The DFT code's cutoffs are the middle of a smooth edge, and its single points have its search for lower electronic states. The slab's runs have no spin.", "slab": "The slab was cut from the bulk crystal, with 4 atomic layers. The lowest 2 are held at the bulk's places. Its cell has 64 Cu, and one adsorbate on one side, which is 1.14 per nm².", "search": "The learned potential PET-MAD with D3 and another learned potential proposed poses from 240 starts and 48 further moves. DFT took a few steps in 10 trials, and went on to relax 1. The search was for the whole molecule, and didn't look for its reactions, whose products may lie much lower. Starts were put in contact, so a barrier may lie between the gas and a structure here.", "known_errors": "Against 16 measured energies of NH₃ and small organic molecules on Cu, Ag, Au and Pt, r²SCAN+rVV10 failed our check. It missed them by 0.22 eV on average (31% of their mean), always binding too strongly, and changes between like cases by 0.22 eV (42%). The other methods' errors in the energies were 11% in rev-vdW-DF2, 34% in vdW-DF2 and 55% in RPBE (4 cases). Against the RPA on its own structures, on Cu, Ru, Mo and TiN, r²SCAN+rVV10 bound molecules more strongly by 0.42 eV on average (44%, in 38 cases), and atoms and radicals by 0.45 eV (12%, in 17). rev-vdW-DF2 did so by 21% and 13%. In 70 random cases, two searches that were at least as thorough as this one differed by over 0.05 eV in five (by up to 1.2 eV, or about 50%), and in a sixth only one of them found a minimum with the molecule whole. So a lower structure is missed in a few per cent or more. In 25 cases, 1.3 to 2 times the area moved the energy by 0.02 eV on average (1%), and 0.19 at most. On ten metallic faces two more held layers moved CO's and O's energies by 0.06 eV on average (2%), and by 0.13 at most.", "adsorption_energy_eV": {"r²SCAN+rVV10": -1.37, "rev-vdW-DF2": -1.11, "vdW-DF2": -0.74}, "agreement": "The 3 functionals agree on the sign. They span 0.63 eV, or 46% of r²SCAN+rVV10's value.", "log10_of_the_desorption_rate_per_s": {"about": "Only an estimate, which takes the binding energy for the barrier. Its prefactor of 1e16 per second is assumed, and could be off by two or three powers of ten. Each 0.1 eV of error in the energy is about another, and r²SCAN+rVV10 mostly binds too strongly, so the true rate is probably higher, and may lie outside the range. A reaction may come first.", "150 °C": {"r²SCAN+rVV10": 0, "range_over_the_functionals": [0, 7]}, "300 °C": {"r²SCAN+rVV10": 4, "range_over_the_functionals": [4, 9]}}, "in_r²SCAN+rVV10": {"geometry": {"about": "A bond here is a distance within 0.4 Å of the sum of two covalent radii, or 0.3 Å with H.", "binding": "2 of its N are each bonded to 1 Cu of the surface.", "bonds_to_the_surface": {"adsorbate N (which had bonds to 2 H and 1 N) to surface Cu": {"ang": [2.11], "bond_index_ICOBI": [0.16]}, "adsorbate N (which had bonds to 1 C, 1 H and 1 N) to surface Cu": {"ang": [2.19], "bond_index_ICOBI": [0.15]}}, "height_of_its_lowest_N_over_the_outermost_Cu_ang": 2.11, "its_most_changed_bonds_free_and_adsorbed_ang": {"C–N": [[1.477, 1.5]], "N–N": [[1.429, 1.446]], "C–C": [[1.532, 1.522], [1.525, 1.53], [1.524, 1.523]]}, "largest_move_in_the_slab_but_for_H_ang": {"Cu": 0.12}, "shortest_distance_to_its_periodic_images_ang": 5.49}, "parts_of_the_energy_eV": {"straining_the_slab": 0.12, "straining_the_adsorbate": 0.13, "between_its_periodic_images_without_the_slab": 0.01, "joining_the_two_in_those_shapes": -1.63}, "rVV10's_term_within_the_whole_eV": -0.51, "bader_charges_e": {"net_on_the_adsorbate's_atoms": 0.09, "at_its_closest_bonds_before_and_after": {"adsorbate N (which had bonds to 2 H and 1 N)": [-0.7, -0.74], "adsorbate N (which had bonds to 1 C, 1 H and 1 N)": [-0.68, -0.7], "surface Cu": [-0.03, 0.14]}}, "dipole_of_the_free_adsorbate_debye": 1.56, "work_function_clean_and_covered_eV": [4.93, 3.1], "d_band_centre_of_the_clean_site_from_the_fermi_level_eV": {"Cu": -2.61}, "structure": {"about": "In Å, from the slab's nearest atom, with z along the outward normal.", "cell_ang": [[10.07, 0.0, 0.0], [-5.035, 8.721, 0.0], [0.0, 0.0, 27.0]], "adsorbate": ["C -2.87 -1.64 3.40", "C -2.66 -0.13 3.37", "C -4.00 0.59 3.29", "C -1.87 0.35 4.59", "N -1.94 0.24 2.11", "N -0.56 -0.18 2.02", "H -3.42 -1.97 2.52", "H -1.93 -2.19 3.43", "H -3.44 -1.91 4.29", "H -4.57 0.25 2.42", "H -4.58 0.39 4.19", "H -3.87 1.67 3.20", "H -0.93 -0.19 4.71", "H -1.67 1.42 4.54", "H -2.46 0.16 5.50", "H -1.90 1.26 2.04", "H 0.02 0.25 2.75", "H -0.53 -1.19 2.16"], "nearest_atoms_of_the_slab": ["Cu 0.00 0.00 0.00", "Cu -2.59 -0.02 0.03", "Cu -1.29 2.24 -0.16", "Cu -5.09 -0.01 -0.10", "Cu -1.30 -2.24 -0.16", "Cu -3.83 -2.20 -0.10", "Cu -3.82 2.20 -0.11", "Cu 1.24 -2.21 -0.11", "Cu -6.33 2.17 -0.09", "Cu 1.23 2.19 -0.10", "Cu -2.55 -4.38 -0.08", "Cu 2.50 -0.01 -0.09", "Cu -2.56 4.36 -0.08", "Cu -5.07 -4.36 -0.08"]}}, "as_the_other_functionals_relaxed_it": {"rev-vdW-DF2": {"lattice_longer_by_percent": 1.3, "bond_from_its_N_to_Cu_ang": 2.13}, "vdW-DF2": {"lattice_longer_by_percent": 5.4, "binding": "1 of its N is bonded to 1 Cu of the surface.", "bond_from_its_N_to_Cu_ang": 2.26}}, "orbital_levels_from_the_vacuum_eV": {"about": "An empty level within 1.2 eV of the vacuum is left out.", "r²SCAN+rVV10": {"free_adsorbate": {"highest_filled": -5.52}}}, "runs_below": "They are those on the slab with its adsorbate, and any that ran out of memory. The references' had like inputs, and are left out with their warnings. The first steps were stopped after six on purpose, which the DFT code can call a failure.", "run_times": ["relaxations with a learned potential, and not DFT (82 atoms): 30 s on one shared H100.", "search for poses with the learned potential PET-MAD-S 1.6.0 and D3 (82 atoms): 1,236 s on 16 vCPUs (AMD EPYC).", "r²SCAN+rVV10 first steps from several poses in the DFT code, 3 runs (82 atoms): 459 to 968 s each on 8 vCPUs (AMD EPYC).", "r²SCAN+rVV10 single point (82 atoms): 637 s on 16 vCPUs (AMD EPYC).", "rev-vdW-DF2 relaxation (82 atoms): 285 s on 8 vCPUs (AMD EPYC).", "rev-vdW-DF2 single point (82 atoms): 146 s on 16 vCPUs (AMD EPYC).", "vdW-DF2 relaxation (82 atoms): 879 s on 8 vCPUs (Intel Xeon).", "vdW-DF2 single point (82 atoms): 128 s on 16 vCPUs (AMD EPYC)."]}